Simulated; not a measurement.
{"formula": "Cu2In2Se3S", "space_group": "C2", "property": "point defect", "of": {"defect": "S vacancy"}, "method": {"name": "DD-RSH-CAM supercell at one k-point, with the atoms held where r²SCAN left them after a search in PBEsol, and corrected for its size", "program": "VASP 6.6.1, with our DFT code for the band gap and the permittivities, and pydefect 0.10.1 for the correction", "known_error": "Seven anion vacancies' levels were 0.2 eV from measured ones on average."}, "notes": ["Those differ slightly, which adds to the error of any difference between the runs, and can by itself fail a check.", "The remaining notes are on the crystal's structure and ground state.", "r²SCAN puts Cu's and Ag's filled d levels too high, so such a compound's gap is typically 0.6 to 1.1 eV too narrow, and can close."], "caution": "Some of these results are doubtful; see the notes after them.", "values": {"host_band_gap_eV": 1.23, "stable_charges": [0], "further_charges_may_be_stable": true, "transition_levels": []}, "structure": {"cell": {"a": 12.878, "b": 5.727, "c": 5.736, "beta": 116.42}, "sites": [["Cu", "4c", 0.118, 0, 0.8516], ["In", "4c", 0.1237, 0.4808, 0.3776], ["Se", "2a", 0, 0.7674, 0], ["Se", "4c", 0.2502, 0.2362, 0.2175], ["S", "2b", 0, 0.215, 0.5]], "relaxed_in": "r²SCAN", "starting_structure": "a calculated one, made by putting other elements into a structure from the Materials Project or the Crystallography Open Database and relaxing it with the learned potential PET-OMat"}, "ground_state": {"method": "r²SCAN", "program": "our DFT code", "energy_above_hull_meV_per_atom": 2, "magnetic_order": "none"}, "notes_on_the_results": {"notes": ["Charges from +2 to 0 were calculated, in a supercell of 48 atoms whose images lie 10.7 Å apart. There, at one mean-value k-point, away from Γ, VASP relaxed six defect structures with PBEsol, and then, with r²SCAN, the best at each charge that the defect held. A relaxation stops, often at its first step in the second functional, once it is predicted to gain under 4 meV more in the first or 8 meV in the second, and that gain is counted. One that runs out of steps may have up to 50 meV left. The size correction (after Kumagai and Oba) uses a static permittivity of 12.3 to 13.2 by axis, from our DFT code's perturbation theory with r²SCAN. That functional gives this crystal a direct gap of only 0.15 eV, so the permittivity is a rough one, from a coarse k-mesh that avoids the points of high symmetry.", "VASP then ran DD-RSH-CAM on one of the defect's structures and on the perfect cell, with the atoms held. Those are the states that were stable in r²SCAN or might become so, and the hybrid hasn't tested any other charge. The valence-band top is the perfect cell's highest level, moved by r²SCAN's step from its k-point to the true top, and the gap of 1.2 eV is DD-RSH-CAM's by our DFT code. DD-RSH-CAM's share of exact exchange falls from 100% at short range to 8% at long range, which is the inverse of the crystal's electronic permittivity, and is half way between at 0.4 Å. In our tests DD-RSH-CAM gives Cu₂O its measured gap, but makes those of CuCl, CuBr and CuI 0.5 to 0.8 eV too wide.", "The defect is neutral at every Fermi level, with no level found in the gap. No positive state was found to be stable in the gap. No negative state was found to be stable in the gap.", "Counting from the valence-band top, the study from r²SCAN's energies, in HSE06's gap of 0.9 eV, has no level in the gap.", "At a charge of 0, its 2 nearest Cu (at first 2.27 Å away) move about 0.7 Å outwards, and its 2 nearest In (at first 2.52 Å away) move about 0.5 Å inwards.", "No run was made at a negative charge, since the search stops where PBEsol shows no level of the defect's own for more electrons, so such a state isn't ruled out."]}, "run_times": {"this_property": ["Our DFT code, r²SCAN DFPT permittivity and Born charges with their ground state (8 atoms, 200 k-points, 10×10×10 k-mesh for the density and further k-points of its own for the field's response): 3.8 min on 16 vCPUs (AMD EPYC).", "Our DFT code, RPA@r²SCAN dielectric matrix at one q-point with its ground state (8 atoms, 4 k-points, 790 empty bands, 150 eV screening cutoff): 15 s on 16 vCPUs (AMD EPYC).", "Our DFT code, DD-RSH-CAM single point (8 atoms, 75 k-points): 88 s on 16 vCPUs (AMD EPYC).", "Our DFT code, r²SCAN single point (8 atoms, 48 k-points): 13 s on 4 vCPUs (AMD EPYC).", "Our DFT code, HSE06 single point, 2 runs (8 atoms, 75 k-points): 71 s to 1.7 min each on 16 vCPUs (AMD EPYC).", "Our DFT code, HSE06 single point with band energies (8 atoms, 75 k-points, bands at 5 k-points): 98 s on 16 vCPUs (AMD EPYC).", "Our DFT code, r²SCAN single point with band energies (8 atoms, 5×5×5 k-mesh, bands at 4 k-points): 17 s on 4 vCPUs (AMD EPYC).", "Our DFT code, r²SCAN DFPT permittivity and Born charges with their ground state (8 atoms, 50 k-points): 2.9 min on 16 vCPUs (AMD EPYC).", "Our DFT code, r²SCAN DFPT Γ-point phonons with their ground state (8 atoms, 50 k-points): 15 min on 16 vCPUs (AMD EPYC).", "pydefect, finite-size charge corrections, 3 runs: 2 to 3 s each on 4 vCPUs (AMD EPYC), summing to 8 s.", "Its runs, timed or not, include those on the perfect crystal, and the semilocal search for the defect's structures."]}}